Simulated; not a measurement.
{"formula": "CrNiAs2", "space_group": "Pnnm", "property": "altermagnetism and spin splitting", "method": {"name": "r²SCAN", "program": "dft", "known_error": "Its classing of a given order agreed with a second analysis for all 137 antiferromagnets in our tests, so it is as sure as the calculated order and structure."}, "notes": ["These values belong to the calculated collinear order, which may well not be the real one, and another order would have others.", "The remaining notes are on the crystal's structure and ground state.", "The crystal's relaxation began in space group Pmn2_1 with 8 atoms in the primitive cell, and ended within 0.03 Å of the higher symmetry of space group Pnnm.", "r²SCAN puts the magnetic metals Cr, Fe and Co too low in energy beside many of their compounds, so one that has been made can seem unstable, most of all where that element is among its competing phases.", "r²SCAN can give a metal moments that are too large, or that the real one lacks, and can choose the wrong order."], "caution": "The crystal's structure or ground state is in some doubt; see the notes after the results.", "values": {"is_altermagnet": false, "largest_spin_moment_within_a_sphere_μB": 2.74, "best_other_order_less_best_altermagnet_meV_per_magnetic_atom": -15}, "structure": {"cell": {"a": 5.305, "b": 6.39, "c": 3.655}, "sites": [["Cr", "2a", 0, 0, 0], ["Ni", "2d", 0, 0.5, 0.5], ["As", "4g", 0.2281, 0.3402, 0]], "relaxed_in": "r²SCAN", "starting_structure": "a calculated one from the Open Quantum Materials Database"}, "ground_state": {"method": "r²SCAN", "program": "dft", "energy_above_hull_meV_per_atom": 57, "magnetic_order": "antiferromagnetic"}, "notes_on_the_results": {"notes": ["In the calculated order, spins are parallel out to 3.66 Å, and opposed in half of the Cr–Cr pairs at 4.54 Å and in half at 5.30 Å. The real crystal's pattern can be another.", "It isn't an altermagnet, since a translation takes one spin's atoms to the other's, which makes the two spins' bands the same at every k-point. Of the orders that were searched, the best altermagnet lies 15 meV per Cr higher.", "The remaining notes are on the crystal's structure and ground state.", "In its magnetic order, a distortion shifts atoms by up to 0.09 Å, which is averaged out in the structure that is given."]}}